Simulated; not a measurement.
{"formula": "Na2InAcF8", "space_group": "P2/m", "property": "refractive index and optical absorption", "method": {"name": "r²SCAN by independent particles, moved to HSE06's gap, without excitons, local fields, phonons or spin–orbit coupling", "program": "dft", "known_error": "In our tests on 54 crystals with direct gaps over 1.2 eV, it missed the refractive index measured below the gap by 3% on average, while Abbe numbers were about a quarter too high, and absorption near the edge was often only half the measured."}, "notes": ["The onsets rest on HSE06's gap, which is too narrow in such halides, and leave out excitons, which lower a real edge and so take back part of that error. In our tests on five, that gap lay from 1.5 eV under the measured edge of absorption to 0.3 above it.", "The remaining notes are on the crystal's structure and ground state.", "The gap of a halide in r²SCAN is typically 25 to 35% too narrow, by our tests."], "values": {"refractive_index_at_long_wavelengths": 1.48, "electronic_permittivity": 2.18, "refractive_index_at_589_nm": 1.48, "refractive_index_at_589_nm_by_polarisation": {"at 22° from c": 1.47, "along b": 1.49, "at 24° from a": 1.49}, "birefringence_at_long_wavelengths": 0.019, "birefringence_at_589_nm": 0.02, "abbe_number": 85, "onset_of_direct_absorption_at_1_per_μm_eV": 7.09, "onset_above_band_gap_eV": 0.29, "onset_of_direct_absorption_at_10_per_μm_eV": 7.8, "direct_absorption_at_589_nm_per_μm": 0, "efficiency_of_an_ideal_solar_cell_0.5_μm_thick_by_direct_absorption_percent": 0.0}, "structure": {"cell": {"a": 4.056, "b": 7.709, "c": 5.505, "beta": 92.3}, "sites": [["Na", "2i", 0, 0.2233, 0], ["In", "1g", 0.5, 0, 0.5], ["Ac", "1h", 0.5, 0.5, 0.5], ["F", "2m", 0.062, 0, 0.2795], ["F", "2n", 0.0026, 0.5, 0.7567], ["F", "4o", 0.4497, 0.2217, 0.7342]], "relaxed_in": "r²SCAN", "starting_structure": "a calculated one from the Alexandria database"}, "ground_state": {"method": "r²SCAN", "program": "dft", "energy_above_hull_meV_per_atom": 71, "magnetic_order": "none"}, "notes_on_the_results": {"notes": ["Every transition is moved up by 1.41 eV, which makes the least direct gap 6.85 eV, as in HSE06. The band gap in HSE06 is 6.81 eV, and without phonons nothing is absorbed between the two.", "The transition across r²SCAN's least direct gap, at Γ, is weak: its Kane energy 2|p|²/m is 0.44 eV, as a mean over polarisations. The first transition at that point whose mean Kane energy is 1 eV or more lies 0.68 eV higher.", "Some polarisation reaches 1 per μm at 6.89 eV, and at 7.70 eV all of them do, a spread of 0.81 eV. The first polarisation lies at 39° from c and the last at 38° from c, 77° apart.", "Up to 14 eV, the mean ε₂, smoothed by 0.1 eV, has a peak of 0.90 at 8.4 eV."]}, "run_times": {"this_property": ["HSE06 single point with band energies (12 atoms, 45 k-points, bands at 7 k-points): 37 s on 16 vCPUs (Intel Xeon).", "r²SCAN single point with independent-particle optics, 2 runs (12 atoms, 108 k-points): 34 s (1 k-point for the optics, 36 empty bands) and 7.3 min (50 empty bands, k·p interpolation between the k-points) on 4 vCPUs (Intel Xeon).", "Together these used 41 vCPU-minutes."]}}